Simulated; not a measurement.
{"formula": "Sc2GeAs", "space_group": "Cmcm", "property": "relaxed structure and formation energy", "method": {"name": "r²SCAN", "program": "dft", "known_error": "On compounds other than oxides and halides in our tests, it missed measured formation enthalpies by 0.06 eV per atom and volumes by 1.6% on average. Its competing phases and elements may have used one too. Put on one zero, their energies agreed within 0.13 meV per atom in nine of ten, but about one magnetic run in fifty ended in another state."}, "notes": ["A learned potential took the relaxation's first steps, and DFT finished it. No distortion of lower symmetry was looked for, except any that an order of spins or orbitals brings, so the crystal may be unstable against one.", "The hull is built from a list of measured and predicted phases of these elements, in the same method. Most of those were relaxed by a learned potential and then loosely by DFT, which in a few left the potential's cell as it was.", "In our tests the cohesive energies of 22 transition metals missed by 0.4 eV per atom on average, and a compound carries its elements' errors in proportion.", "The states at the Fermi level are averaged over about 0.1 eV.", "A label such as Sc1 counts that element's sites, in the structure's order.", "Our list of phases has no other structure of this formula, so none was compared."], "structure": {"cell": {"a": 3.963, "b": 21.095, "c": 3.81}, "sites": [["Sc", "4c", 0, 0.0634, 0.25], ["Sc", "4c", 0, 0.315, 0.25], ["Ge", "4c", 0, 0.4555, 0.25], ["As", "4c", 0, 0.1874, 0.25]], "relaxed_in": "r²SCAN", "before_relaxation": {"source": "a calculated one from the Alexandria database", "space_group": "Cmcm", "cell": {"a": 3.97, "b": 21.146, "c": 3.831}, "sites": [["Sc", "4c", 0, 0.0635, 0.25], ["Sc", "4c", 0, 0.3152, 0.25], ["Ge", "4c", 0, 0.4553, 0.25], ["As", "4c", 0, 0.1876, 0.25]]}}, "values": {"formation_energy_eV_per_atom": -1.231, "energy_above_hull_meV_per_atom": 12, "cohesive_energy_eV_per_atom": 4.93, "band_gap_eV": 0.0, "states_at_fermi_level_per_eV_per_atom": 0.32, "unenhanced_sommerfeld_coefficient_mJ_per_K2_per_mol_of_atoms": 0.76, "density_g_per_cm3": 4.95, "volume_Å3_per_atom": 19.91, "magnetic_order": "none", "dimensions_of_bonding": 3, "is_polar": false, "nearest_neighbours_Å": {"Sc–As": 2.62, "Ge–Ge": 2.67}, "neighbours": {"Sc1": "1 As at 2.62 Å, 6 Ge (4 at 2.78 and 2 at 3.02 Å) and 2 Sc at 3.28 Å", "Sc2": "5 As (1 at 2.69 and 4 at 2.75 Å) and 1 Ge at 2.96 Å", "Ge": "2 Ge at 2.67 Å and 7 Sc (4 at 2.78, 1 at 2.96 and 2 at 3.02 Å)", "As": "6 Sc (1 at 2.62, 1 at 2.69 and 4 at 2.75 Å) [AsSc₆ octahedron]"}, "lowest_mixture_of_other_formulas": [{"formula": "ScAs", "space_group": "Fm-3m", "share_of_atoms": 0.5, "formation_energy_eV_per_atom": -1.593, "structure_is_from": "the Materials Project"}, {"formula": "ScGe", "space_group": "Cmcm", "share_of_atoms": 0.5, "formation_energy_eV_per_atom": -0.895, "structure_is_from": "the Materials Project"}], "energy_above_that_mixture_meV_per_atom": 12}, "notes_on_the_results": {"notes": ["Through its 1 As, Sc1 shares corners with 5 Sc (Sc–As–Sc 89 to 180°). Through its 5 As, Sc2 shares edges with 8 Sc, and corners with 9 Sc (Sc–As–Sc 89 to 180°). That count leaves out Ge.", "The formation energy is relative to hcp Sc (ferromagnetic in r²SCAN, unlike the real metal; the moments lower that metal by about 40 meV per Sc atom), diamond Ge and black As (not its usual form).", "The relaxed crystal is itself among the listed phases, one from Alexandria.", "No lower state came from starting with parallel or opposed spins."]}, "run_times": {"relaxation_and_ground_state": ["The learned potential PET-MAD, first guess at the structure, which DFT may not use (8 atoms): 11 s on 4 vCPUs (AMD EPYC).", "r²SCAN single point, 9 runs (8 atoms): from 9 s (243 k-points, light settings) to 29 s (243 k-points, spin-polarised, light settings) on 4 vCPUs (AMD EPYC), summing to 2.3 min.", "r²SCAN single point, 4 runs (16 atoms, spin-polarised, light settings): from 12 s (100 k-points) to 17 s (98 k-points) on 16 vCPUs (AMD EPYC), summing to 55 s.", "r²SCAN relaxation (8 atoms, 240 k-points, 4 steps): 9 s on 16 vCPUs (AMD EPYC).", "r²SCAN single point with band energies (8 atoms, 288 k-points, bands at 270 k-points): 14 s on 16 vCPUs (AMD EPYC).", "Together these used 31 vCPU-minutes."]}}